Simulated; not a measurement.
{"formula": "Cd3(AsO4)2", "space_group": "P-1", "property": "relaxed structure and formation energy", "method": {"name": "r²SCAN", "program": "dft", "known_error": "On oxides and halides in our tests, it missed measured formation enthalpies by 0.07 eV per atom and volumes by 1% on average. Its competing phases and elements may have used any of our builds. Put on one zero, their energies agreed within 0.13 meV per atom in nine of ten, but about one magnetic run in fifty ended in another state."}, "notes": ["DFT took every step of the relaxation. No distortion of lower symmetry was looked for, except any that an order of spins or orbitals brings, so the crystal may be unstable against one.", "The hull is built from a list of measured and predicted phases of these elements, in the same method. Most of those were relaxed by a learned potential and then loosely by DFT, which in a few left the potential's cell as it was.", "A label such as Cd1 counts that element's sites, in the structure's order.", "The formation energy is relative to hcp Cd, black As (not its usual form) and O₂ molecules.", "The gap of an oxide of Zn, Cd, In or tetravalent Sn in r²SCAN is often half the real one."], "caution": "Some of these results are doubtful; see the notes after them.", "values": {"formation_energy_eV_per_atom": -1.419, "energy_above_hull_meV_per_atom": 10, "cohesive_energy_eV_per_atom": 3.86, "band_gap_eV": 2.19, "gap_is_direct": false, "least_direct_gap_eV": 2.33, "density_g_per_cm3": 5.85, "volume_Å3_per_atom": 13.42, "magnetic_order": "none", "dimensions_of_bonding": 3, "is_polar": false, "nearest_neighbours_Å": {"As–O": 1.69, "Cd–O": 2.17}, "neighbours": {"Cd1": "6 O (2 at 2.17, 2 at 2.29 and 2 at 2.89 Å) [2 more O at 3.22 Å]", "Cd2": "6 O at 2.22 to 2.49 Å", "As": "4 O (3 at 1.69 and 1 at 1.71 Å) [AsO₄ tetrahedron, angles 102 to 114°]", "O1": "1 As at 1.69 Å and 2 Cd at 2.22 and 2.49 Å", "O2 and O3": "1 As at 1.69 Å and 2 Cd at 2.17 to 2.30 Å", "O4": "1 As at 1.71 Å and 3 Cd (1 at 2.28, 1 at 2.30 and 1 at 2.89 Å)"}, "shortest_distances_of_other_pairs_Å": {"Cd–As": 3.18, "Cd–Cd": 3.19}, "lowest_mixture_of_other_formulas": [{"formula": "Cd2As2O7", "space_group": "P-1", "share_of_atoms": 0.846, "formation_energy_eV_per_atom": -1.427, "structure_is_by_analogy": true}, {"formula": "CdO", "space_group": "Fm-3m", "share_of_atoms": 0.154, "formation_energy_eV_per_atom": -1.257, "structure_is_from": "the Materials Project"}], "energy_above_that_mixture_meV_per_atom": -19}, "measured": ["Measured on Cd3(AsO4)2 (phase not stated): formation enthalpy -1934.3 kJ/mol (298.15 K).", "Measured on Cd3(AsO4)2 (phase not stated): formation enthalpy -1934.3 kJ/mol, or -1.5421 eV/atom (298.15 K).", "Measured on Cd3As2O8 (P21/c): volume 13.91 Å³/atom (diffraction)."], "structure": {"cell": {"a": 5.466, "b": 5.384, "c": 6.805, "alpha": 69.42, "beta": 84.1, "gamma": 68.58}, "sites": [["Cd", "1a", 0, 0, 0], ["Cd", "2i", 0.2483, 0.5358, 0.6437], ["As", "2i", 0.3689, 0.1634, 0.2257], ["O", "2i", 0.1799, 0.3803, 0.3557], ["O", "2i", 0.2296, 0.2607, 0.9866], ["O", "2i", 0.3261, 0.8195, 0.7947], ["O", "2i", 0.364, 0.8283, 0.3421]], "relaxed_in": "r²SCAN", "before_relaxation": {"source": "a calculated one from the Open Quantum Materials Database", "space_group": "P-1", "cell": {"a": 5.359, "b": 5.457, "c": 6.864, "alpha": 67.57, "beta": 84.26, "gamma": 68.37}, "sites": [["Cd", "1a", 0, 0, 0], ["Cd", "2i", 0.2469, 0.5492, 0.6416], ["As", "2i", 0.3714, 0.1564, 0.226], ["O", "2i", 0.1916, 0.3624, 0.365], ["O", "2i", 0.2277, 0.2743, 0.9792], ["O", "2i", 0.3077, 0.8431, 0.7842], ["O", "2i", 0.3481, 0.8214, 0.3286]]}}, "notes_on_the_results": {"notes": ["Through its 6 O, Cd1 shares edges with 2 As, and corners with 8 Cd (Cd–O–Cd 109 to 117°) and 2 As. Through its 6 O, Cd2 shares edges with 2 Cd, and corners with 4 Cd (Cd–O–Cd 109 to 117°) and 6 As. Through its 4 O, As shares an edge with 1 Cd, and corners with 7 Cd.", "The crystal lies 10 meV per atom above another structure of this formula, a measured one (COD 8103650) in space group P2_1/c. That structure has a formation energy of −1.429 eV per atom and 14.1 Å³ per atom, and is listed with 52 atoms in its primitive cell. On its own mesh of k-points, that structure's gap is 2.4 eV in r²SCAN.", "The Cd₂As₂O₇ in the mixture lies 7 meV per atom below a measured form, which is in space group C2/m (COD 2200093).", "No moments survive from a start with parallel spins.", "The band gap is indirect, from a point near k = (0.29, 0.1, 0.5) to Γ. The least direct gap lies at Γ. Here k is in the reciprocal axes of the conventional cell."]}, "run_times": {"relaxation_and_ground_state": ["The learned potential PET-MAD, first guess at the structure, which DFT may not use (13 atoms): 14 s on 4 vCPUs (AMD EPYC).", "r²SCAN single point (13 atoms, 60 k-points, spin-polarised): 25 s on 4 vCPUs (Intel Xeon).", "r²SCAN single point, 3 runs (13 atoms): from 7 s to 17 s (both of those: 245 k-points) on 16 vCPUs, summing to 34 s.", "r²SCAN relaxation, 3 runs (13 atoms): from 7 s (60 k-points, 4 steps) to 11 s (60 k-points, 5 steps) on 16 vCPUs (Intel Xeon), summing to 28 s.", "r²SCAN single point with band energies (13 atoms, 60 k-points, bands at 195 k-points): 14 s on 16 vCPUs (Intel Xeon).", "r²SCAN single point with band energies (13 atoms, 60 k-points, bands at 30 k-points): 19 s on 4 vCPUs (Intel Xeon).", "Together these used 24 vCPU-minutes."]}}